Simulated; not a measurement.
{"formula": "LiHf2Al9", "space_group": "P4/mmm", "property": "plasma frequency and Fermi velocity", "method": {"name": "r²SCAN", "program": "The DFT code and BoltzTraP2 26.3.1", "known_error": "In our tests on 28 metals, its plasma frequencies missed the measured ones by 13% in the median and were mostly too high, most of all in the magnets Fe and FeSn, at 1.7 and 2.6 times the measured."}, "notes": ["BoltzTraP2 interpolated the bands from 676 irreducible k-points. The sums over the Fermi surface are at 300 K, without spin–orbit coupling. The plasma frequency is Drude's, unscreened. All electrons are taken to have one mean free path λ, which isn't calculated. Correlations that make electrons heavier are left out."], "values": {"plasma_frequency_eV": 5.36, "rms_fermi_velocity_1e5_m_per_s": 6.88, "resistivity_times_mean_free_path_1e-16_ohm_m2": 12.9, "lowest_plasma_frequency_eV": 5.04, "highest_plasma_frequency_eV": 5.51, "resistivity_times_mean_free_path_along_best_axis_1e-16_ohm_m2": 12.2, "resistivity_times_mean_free_path_along_worst_axis_1e-16_ohm_m2": 14.8}, "structure": {"cell": {"a": 4.039, "c": 12.123}, "sites": [["Li", "1a", 0, 0, 0], ["Hf", "2g", 0, 0, 0.3329], ["Al", "1c", 0.5, 0.5, 0], ["Al", "2e", 0, 0.5, 0.5], ["Al", "2h", 0.5, 0.5, 0.3308], ["Al", "4i", 0, 0.5, 0.1603]], "relaxed_in": "r²SCAN", "starting_structure": "a calculated one from the Alexandria database"}, "ground_state": {"method": "r²SCAN", "program": "dft", "energy_above_hull_meV_per_atom": 18, "magnetic_order": "none"}, "notes_on_the_results": {"notes": ["The plasma frequency is 5.51 eV in the ab plane and 5.04 along c, with a root mean square of 5.36. On their own k-mesh, these sums have 0.38 states per eV and atom at the Fermi level.", "The resistivity times λ is 12.2 × 10⁻¹⁶ Ω m² in the ab plane and 14.8 along c, with a harmonic mean of 12.9."]}, "run_times": {"this_property": ["r²SCAN single point with band energies (12 atoms, 256 k-points, bands at 50 k-points): 19 s on 4 vCPUs (Intel Xeon).", "r²SCAN single point with band energies, 6 runs (12 atoms, 256 k-points): from 8 s (bands at 115 k-points) to 25 s (bands at 320 k-points) on 16 vCPUs (Intel Xeon), summing to 87 s.", "BoltzTraP2, band interpolation and Boltzmann transport, 4 runs (12 atoms, 7 bands): from 9 s (50 irreducible k-points) to 12 s (676 irreducible k-points) on 4 vCPUs (Intel Xeon), summing to 39 s.", "Together these used 27 vCPU-minutes."]}}